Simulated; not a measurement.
{"material": "amorphous SiO₂/largely crystalline HfO₂ with an oxide layer of 50% P and 50% Zr", "family": "dipole layers between amorphous silica and largely crystalline hafnia", "design": {"dopant": "Zr", "codopant": "P", "share": 50}, "added_cations_1e14_per_cm2": {"P": 3.63, "Zr": 3.63}, "method": "Learned potentials made this structure. NEP89 quenched the two films, and PET-MAD relaxed them, and then, with every mass set to 25 u, melted the middle of the stack at 5000 K, held it at 3200 K for 4.5 ps, cooled it to 1400 K in 9 ps and then to 100 K, and relaxed it. r²SCAN at 500 eV (PAW, Γ point, dipole correction) then relaxed it for up to 12 steps, towards 0.12 eV/Å. Atoms tagged 0 stayed where the potentials put them, and those tagged 2 moved as one body. The undoped stacks' and crystalline oxides' values were calculated beforehand in the DFT code, with the same PAW files. A threshold shift is the vacuum step of a blank, which is the same stack with a layer of HfO₂, less this stack's. In trials with P alone, no chain of bonds joined the silica to the hafnia in 3 of 16 cells. The shift of such a cell is that of two separate faces with the oxide between them, and not of a bonded gate stack.", "check_against_measurements": "This method missed its check: for six elements, differences between mean shifts were 0.32 V off, where 0.25 was allowed and predicting no change gives 0.44. That supports a large change's direction, and not its size. The other quantities are unchecked. No measured shift was compared for P. No measured shift was compared for Zr.", "limits": "There is no silicon channel, gate metal or fixed charge, and the layer was put at the interface by hand. The potentials have no explicit long-range electrostatics. PET-MAD's energies favour large dipoles more than r²SCAN's do, so it probably exaggerates differences between layers. The slab's free faces can set its gap. The melt's height is fixed by an assumed volume for each oxide, which the added thickness mostly repeats.", "note": "This is one small glass. Its step scatters from glass to glass by 0.6 to 1.2 V, depending on the layer, so only the mean of many is a prediction. A state's shares are as the DFT code divides it among the atoms, and another division would give other shares.", "zero_of_the_shifts": "The blank only adds HfO₂ to HfO₂, which should shift nothing, yet its vacuum step lies 0.26 ± 0.05 V from that of the stack with no layer, for an unknown cause. So the zero of these shifts is unsure by about that much, and those from the blank were mostly more negative than the measured ones.", "threshold_shift_of_all_cells_V": {"mean": -0.347, "standard_error": 0.082, "cells": 127, "mean_from_the_stack_with_no_layer": -0.082}, "r2SCAN": {"vacuum_step_hafnia_less_silica_eV": -1.066, "slab_gap_eV": 4.349, "highest_filled_state_shares": {"O": 0.94, "Si": 0.0, "Hf": 0.05, "Zr": 0.0, "P": 0.0}, "lowest_empty_state_shares": {"O": 0.4, "Si": 0.0, "Hf": 0.49, "Zr": 0.1, "P": 0.01}, "threshold_shift_V": -0.427, "largest_force_left_eV_per_angstrom": 0.045, "dopants": {"P": {"effective_coordination_number": 3.93, "oxygen_bond_angstrom": 1.534, "share_of_its_oxygens_on_Si": 0.13, "share_of_its_oxygens_on_Hf": 0.47}, "Zr": {"effective_coordination_number": 4.46, "oxygen_bond_angstrom": 2.009, "share_of_its_oxygens_on_Si": 0.37, "share_of_its_oxygens_on_Hf": 0.37}}, "Si_O_Si_bridges": 44, "oxygens_on_one_Si": 8, "O_O_bonds": 0}, "HSE06_on_that_structure": {"vacuum_step_hafnia_less_silica_eV": -1.16, "slab_gap_eV": 5.438}, "structure_from_the_learned_potentials": {"cell_angstrom": [10.5, 10.5, 30.0], "elements": "O Si Si O O Si Si O O Si O O Si O O O O O Si O O O O O O O O O Si O O Si O O O Si Si O O O Si O O O Si O O Si O O Si Si Si O Si O O O O Si O O Si Si Si O Si Si O O O O Hf Hf O Hf Hf O O O Hf Hf O O O O O O O O O O Hf O O O Hf Hf Hf O O O O O O Hf O Hf O O O O O O O O O Hf Hf Hf O O O Hf O O O Hf O O Hf Hf Hf O O Hf O O Hf O O Hf O Hf O Zr O O O Zr P P O O O O Zr O O O P O P O Zr O O O O O", "tags": "10001011111010010011000010101010111011110000100001011100011010100010011012111211221212221212222112122111222112121122222121111112121121222211112211111111111111111111111111", "positions_angstrom": [[10.369, 0.304, 9.891], [2.773, 7.508, 6.216], [5.548, 6.995, 7.02], [3.584, 1.217, 7.961], [2.602, 0.709, 10.277], [3.217, 6.475, 8.726], [10.376, 4.794, 10.682], [3.36, 3.583, 15.202], [4.83, 9.929, 9.738], [6.147, 9.937, 10.73], [8.176, 2.42, 9.509], [2.497, 7.604, 7.815], [3.632, 2.546, 14.023], [8.548, 8.969, 6.058], [0.393, 4.509, 6.795], [9.809, 8.124, 13.283], [6.854, 7.806, 7.532], [10.115, 5.268, 9.158], [3.99, 0.808, 9.456], [4.185, 7.907, 12.57], [9.142, 8.653, 8.628], [6.147, 5.694, 6.258], [2.276, 0.732, 5.829], [8.913, 0.657, 7.595], [1.323, 4.09, 10.89], [10.33, 0.14, 5.451], [3.017, 2.909, 12.559], [8.212, 4.478, 7.502], [1.244, 10.462, 10.739], [4.796, 1.503, 5.678], [9.18, 3.893, 11.294], [2.027, 4.667, 6.748], [3.024, 6.875, 10.286], [6.558, 8.692, 11.657], [5.01, 1.994, 9.925], [0.05, 9.358, 9.049], [5.265, 3.58, 9.684], [1.092, 0.162, 12.297], [5.237, 2.314, 13.773], [1.69, 7.642, 12.596], [6.69, 4.342, 6.959], [7.545, 0.778, 5.335], [4.416, 7.71, 6.064], [2.776, 3.269, 6.339], [6.338, 1.347, 13.1], [5.593, 3.934, 8.101], [2.401, 5.958, 5.78], [9.656, 5.201, 7.61], [9.346, 6.672, 6.999], [7.456, 2.147, 12.226], [8.824, 0.057, 6.063], [2.823, 4.137, 11.533], [0.249, 6.933, 12.831], [1.14, 8.864, 10.171], [1.202, 10.078, 6.156], [2.55, 5.073, 8.236], [4.798, 6.534, 8.38], [10.307, 6.157, 11.527], [3.92, 4.219, 10.322], [6.364, 1.635, 6.092], [6.53, 4.022, 10.616], [6.475, 1.238, 7.674], [7.831, 3.095, 10.952], [3.366, 1.736, 6.446], [7.773, 1.135, 8.657], [0.888, 9.844, 7.746], [3.039, 7.011, 11.906], [8.456, 7.984, 7.324], [6.737, 3.186, 5.847], [3.047, 5.473, 12.423], [7.346, 0.054, 9.829], [1.851, 8.677, 5.563], [4.472, 3.493, 20.396], [4.621, 2.216, 24.24], [4.638, 10.236, 19.238], [7.968, 3.396, 20.49], [1.298, 8.411, 20.561], [2.87, 1.068, 24.664], [9.69, 10.11, 17.248], [2.708, 5.642, 17.207], [2.868, 10.134, 23.136], [6.373, 10.132, 23.134], [7.749, 4.315, 18.666], [4.62, 3.469, 22.658], [5.834, 3.601, 16.422], [6.373, 8.759, 24.604], [9.871, 8.758, 24.616], [8.132, 8.721, 22.653], [8.567, 2.256, 16.278], [2.868, 6.32, 24.665], [6.484, 9.838, 21.045], [4.621, 0.745, 22.849], [9.868, 4.878, 23.14], [8.12, 5.997, 22.845], [6.372, 1.067, 24.663], [3.032, 7.488, 20.239], [8.207, 8.268, 20.635], [4.62, 7.467, 24.236], [8.124, 0.382, 15.99], [1.112, 8.721, 22.653], [8.123, 3.471, 22.656], [8.459, 1.653, 19.614], [6.236, 7.383, 20.454], [6.692, 0.596, 17.373], [1.12, 0.748, 22.847], [2.867, 4.88, 23.143], [4.619, 5.994, 22.85], [1.26, 3.466, 20.524], [3.7, 2.564, 18.472], [6.372, 3.509, 24.611], [2.84, 9.938, 21.032], [8.123, 0.748, 22.844], [3.106, 0.405, 16.952], [8.245, 9.527, 19.106], [1.119, 3.47, 22.66], [2.866, 8.76, 24.604], [6.37, 6.319, 24.663], [8.123, 2.215, 24.238], [6.37, 4.881, 23.14], [6.461, 6.005, 19.007], [4.622, 8.719, 22.653], [6.404, 4.722, 20.932], [1.246, 9.733, 19.021], [6.602, 0.508, 19.301], [10.046, 7.474, 20.676], [2.947, 2.108, 20.733], [0.877, 1.839, 19.298], [8.122, 7.467, 24.236], [7.659, 8.538, 16.511], [9.866, 3.507, 24.614], [9.987, 0.384, 19.209], [2.813, 0.732, 19.187], [1.117, 7.468, 24.237], [2.85, 4.645, 21.028], [9.867, 6.315, 24.665], [9.871, 10.129, 23.138], [9.87, 1.064, 24.665], [1.118, 5.995, 22.849], [4.573, 8.678, 20.565], [9.836, 4.112, 20.95], [7.03, 6.062, 16.759], [9.383, 8.128, 17.649], [2.87, 3.51, 24.615], [1.12, 2.214, 24.242], [0.414, 5.843, 14.099], [5.58, 8.912, 13.49], [9.791, 7.184, 15.873], [9.928, 10.027, 21.022], [5.95, 7.596, 15.051], [7.7, 3.936, 16.653], [3.09, 10.456, 15.512], [1.303, 5.676, 17.754], [4.823, 4.854, 18.818], [8.288, 7.007, 18.878], [5.546, 0.342, 12.055], [0.389, 5.059, 16.532], [0.418, 9.71, 13.861], [0.719, 7.053, 18.074], [4.355, 9.794, 14.945], [5.582, 7.645, 17.707], [6.49, 7.494, 16.482], [9.561, 0.253, 14.57], [10.068, 5.774, 15.39], [2.855, 1.17, 14.514], [4.013, 3.93, 17.084], [8.857, 4.919, 15.157], [6.086, 2.229, 20.247], [1.892, 9.523, 15.25], [6.872, 0.25, 14.195], [1.098, 4.671, 18.858]]}, "structure_after_r2SCAN": {"cell_angstrom": [10.5, 10.5, 30.0], "elements": "O Si Si O O Si Si O O Si O O Si O O O O O Si O O O O O O O O O Si O O Si O O O Si Si O O O Si O O O Si O O Si O O Si Si Si O Si O O O O Si O O Si Si Si O Si Si O O O O Hf Hf O Hf Hf O O O Hf Hf O O O O O O O O O O Hf O O O Hf Hf Hf O O O O O O Hf O Hf O O O O O O O O O Hf Hf Hf O O O Hf O O O Hf O O Hf Hf Hf O O Hf O O Hf O O Hf O Hf O Zr O O O Zr P P O O O O Zr O O O P O P O Zr O O O O O", "tags": "10001011111010010011000010101010111011110000100001011100011010100010011012111211221212221212222112122111222112121122222121111112121121222211112211111111111111111111111111", "positions_angstrom": [[10.404, 0.309, 9.886], [2.773, 7.508, 6.216], [5.548, 6.995, 7.02], [3.584, 1.217, 7.961], [2.651, 0.679, 10.244], [3.217, 6.475, 8.726], [10.379, 4.871, 10.689], [3.43, 3.586, 15.116], [4.887, 9.931, 9.681], [6.199, 9.919, 10.671], [8.182, 2.433, 9.493], [2.497, 7.604, 7.815], [3.661, 2.551, 13.932], [8.548, 8.969, 6.058], [0.393, 4.509, 6.795], [9.912, 8.291, 13.173], [6.854, 7.806, 7.532], [10.115, 5.268, 9.158], [4.034, 0.808, 9.438], [4.315, 7.885, 12.529], [9.142, 8.653, 8.628], [6.147, 5.694, 6.258], [2.276, 0.732, 5.829], [8.913, 0.657, 7.595], [1.327, 4.183, 10.91], [10.33, 0.14, 5.451], [3.011, 2.924, 12.495], [8.212, 4.478, 7.502], [1.291, 10.444, 10.703], [4.796, 1.503, 5.678], [9.183, 3.968, 11.29], [2.027, 4.667, 6.748], [3.058, 6.879, 10.274], [6.641, 8.673, 11.57], [5.035, 2.003, 9.922], [0.05, 9.358, 9.049], [5.272, 3.593, 9.681], [1.222, 0.176, 12.258], [5.252, 2.302, 13.665], [1.803, 7.749, 12.485], [6.69, 4.342, 6.959], [7.545, 0.778, 5.335], [4.416, 7.71, 6.064], [2.776, 3.269, 6.339], [6.388, 1.363, 13.027], [5.593, 3.934, 8.101], [2.401, 5.958, 5.78], [9.656, 5.201, 7.61], [9.346, 6.672, 6.999], [7.492, 2.188, 12.179], [8.824, 0.057, 6.063], [2.837, 4.185, 11.516], [0.34, 7.1, 12.692], [1.145, 8.846, 10.149], [1.202, 10.078, 6.156], [2.55, 5.073, 8.236], [4.798, 6.534, 8.38], [10.307, 6.287, 11.445], [3.923, 4.234, 10.296], [6.364, 1.635, 6.092], [6.542, 4.057, 10.591], [6.475, 1.238, 7.674], [7.855, 3.149, 10.919], [3.366, 1.736, 6.446], [7.773, 1.135, 8.657], [0.888, 9.844, 7.746], [3.137, 7.031, 11.887], [8.456, 7.984, 7.324], [6.737, 3.186, 5.847], [3.117, 5.5, 12.418], [7.405, 0.044, 9.809], [1.851, 8.677, 5.563], [4.828, 3.713, 20.158], [5.005, 2.481, 23.985], [5.0, 10.487, 19.03], [8.356, 3.624, 20.248], [1.643, 8.688, 20.317], [3.254, 1.333, 24.409], [9.983, 10.298, 16.962], [3.028, 5.911, 16.845], [3.252, 10.399, 22.881], [6.757, 10.397, 22.88], [8.072, 4.502, 18.432], [5.005, 3.734, 22.403], [6.066, 3.833, 16.086], [6.757, 9.024, 24.35], [10.255, 9.023, 24.361], [8.516, 8.986, 22.398], [8.827, 2.416, 16.107], [3.253, 6.585, 24.41], [6.866, 10.074, 20.798], [5.005, 1.01, 22.594], [10.252, 5.144, 22.886], [8.504, 6.262, 22.59], [6.756, 1.332, 24.408], [3.37, 7.746, 20.005], [8.505, 8.514, 20.398], [5.004, 7.732, 23.982], [8.335, 0.543, 15.821], [1.497, 8.986, 22.398], [8.507, 3.736, 22.401], [8.823, 1.894, 19.355], [6.563, 7.619, 20.255], [6.918, 0.861, 17.174], [1.504, 1.013, 22.592], [3.251, 5.145, 22.888], [5.003, 6.259, 22.595], [1.637, 3.709, 20.277], [4.079, 2.757, 18.235], [6.756, 3.774, 24.356], [3.188, 10.195, 20.778], [8.507, 1.013, 22.59], [3.346, 0.535, 16.805], [8.6, 9.764, 18.863], [1.504, 3.735, 22.406], [3.25, 9.025, 24.35], [6.754, 6.584, 24.408], [8.507, 2.48, 23.983], [6.754, 5.146, 22.885], [6.785, 6.191, 18.84], [5.006, 8.984, 22.398], [6.794, 4.981, 20.682], [1.58, 9.966, 18.748], [6.958, 0.77, 19.096], [10.382, 7.778, 20.352], [3.31, 2.355, 20.502], [1.236, 2.079, 19.062], [8.506, 7.732, 23.981], [7.932, 8.724, 16.341], [10.25, 3.772, 24.359], [10.349, 0.629, 18.93], [3.16, 0.953, 18.962], [1.501, 7.733, 23.982], [3.228, 4.889, 20.778], [10.251, 6.58, 24.41], [10.255, 10.394, 22.883], [10.254, 1.329, 24.411], [1.502, 6.26, 22.594], [4.919, 8.91, 20.313], [10.218, 4.372, 20.681], [7.327, 6.246, 16.612], [9.707, 8.324, 17.479], [3.254, 3.774, 24.361], [1.504, 2.479, 23.988], [0.604, 6.002, 13.926], [5.707, 8.938, 13.402], [9.99, 7.318, 15.714], [10.325, 10.327, 20.762], [6.201, 7.704, 14.932], [7.932, 4.084, 16.442], [3.207, 10.493, 15.409], [1.655, 5.892, 17.468], [5.149, 5.062, 18.577], [8.588, 7.216, 18.68], [5.621, 0.328, 11.991], [0.675, 5.225, 16.331], [0.517, 9.841, 13.849], [1.048, 7.246, 17.815], [4.445, 9.82, 14.814], [5.872, 7.848, 17.563], [6.78, 7.666, 16.35], [9.65, 0.504, 14.287], [10.295, 5.916, 15.228], [2.889, 1.165, 14.39], [4.29, 4.142, 16.851], [9.105, 5.038, 14.99], [6.468, 2.478, 20.06], [1.992, 9.561, 15.266], [6.971, 0.303, 14.116], [1.569, 4.872, 18.574]]}, "run_times": ["melt and quench of 2 cells with the learned potential PET-MAD, 64 runs (170 atoms): 2,089 to 5,265 s each on 4 vCPUs (AMD EPYC, Intel Xeon).", "r²SCAN relaxation, 128 runs (170 atoms): 126 to 1,198 s each on 16 vCPUs (AMD EPYC, Intel Xeon).", "HSE06 single point, 4 runs (170 atoms): 763 to 935 s each on 16 vCPUs (Intel Xeon)."]}